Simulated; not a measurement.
{"subject": "A step of wet etching: the In–As bond of In(OH)₂(H₂O)–AsH₂, attacked in water by H₃O⁺ (hydrolysis), with 2 further water molecules", "context": "The cluster is a free molecule that stands for one site of InAs, with no lattice to hold it. A metal starts with at most four neighbours here, fewer than it has in many solids, and so may react far more easily than its film. Its levels include its uptake of water, which is taken to be fast, so they aren't like for like with a nonmetal's. It can take up only the case's own few waters, which it shares with any second metal, so it may still have too few. The etchant is met in acid baths. Clusters and etchants are crossed systematically, so this needn't be a workable etch, and one step's rate isn't a film's etch rate.", "cluster_smiles": "[OH][In:1]([OH])(<-[OH2])[AsH2:2]", "etchant_smiles": "[OH3+:3]", "numbered_atoms": "1 is the centre, 2 leaves it, and 3 or an atom like it attacks. Protons on N, O, S and halogens are free to move, so the names are of the starting forms.", "total_charge": 1, "method": {"search": "A learned potential (OrbMol-v2), with a correction for the solvent that we fitted to DFT, searched at random for the complexes, intermediates and saddles, with protons passing directly or by way of the other molecules. It kept only paths on which the named etchant breaks the named bond, though a water may bind the centre too, and which leave the cluster's other bonds whole. So an attack by another of the molecules, on another bond or on a capping group may be faster. Most of that search ran on a quicker network that we taught to copy the potential, which then refined the lowest. A second search tried more of the waters on each metal, and other ways of sharing them and their protons, at the minima and saddles of the likelier paths, and a third did so again at those that then seemed to decide the barrier. DFT converged those that seemed clearly lower, and ωB97M-V chose among them. B3LYP-D4 binds each of a metal's ligands about 10 kJ/mol more weakly than ωB97M-V. That, and its liking for H₃O⁺, were then allowed for in choosing those forms, the paths and the side wells. All structures are closed shells, so no path by way of radicals, or of the solid's own electrons and holes, was searched.", "structures_and_vibrations": "B3LYP-D4 in PySCF, in a C-PCM continuum of water with SMD's radii (but at least 2 Å for metals), then converged the lowest candidates, followed each saddle downhill to both its ends by relaxations in short steps, and gave the vibrations, by differences of its forces. Its basis is def2-SVP on H to F, and def2-TZVP on heavier atoms without the main groups' f functions, with diffuse functions on N, chalcogens and halogens. Every structure, vibration and energy here is from DFT or beyond. ", "energies": "Final energies are single points by PySCF, in the def2-TZVPD basis with density fitting, in SMD's continuum of water at 25 °C, with SMD18's radii for Br and I and at least 2 Å for each metal. Elements past Kr have def2's scalar-relativistic core potentials, and there is no other relativity, no spin–orbit coupling and no counterpoise correction. The second continuum is C-PCM, with 1.2 times the van der Waals radii (1.32 Å for H, and at least 2.4 Å for metals) and no surface tensions. The values in a vacuum are on the same structures. There most ions with two or more negative charges don't bind their last electrons, which only the basis holds in. CCSD(T) is a composite estimate of its basis limit in a vacuum, with ωB97M-V's solvation energy added: Hartree–Fock in quadruple zeta, MP2's correlation extrapolated from triple and quadruple zeta (both by PySCF), and Psi4's DLPNO-CCSD(T) less its local MP2 in triple zeta, with its normal cut-offs, but for a tight one on pairs and looser ones on triples. The bases are jun-cc-pV(n+d)Z for H, B to F and Al to Cl, cc-pwCVnZ for the d block, and aug-cc-pwCVnZ less its highest diffuse shell for the heavier p block, with core potentials from Cu on. The d block's outer cores and the heavier p block's d shells are correlated, and other cores are frozen. On 14 small reactions of ours, the local approximation was 0.014 eV (0.6% of their mean size) from canonical CCSD(T) on average, and at most 0.04 eV (3%), and bound every complex a little too weakly.", "charges_and_bond_orders": "Charges, Wiberg's bond orders (both in intrinsic atomic orbitals) and frontier levels are ωB97M-V's in SMD. Atoms are numbered by their lines in that point's own structure, and angles are in degrees.", "free_energies": "A free energy adds to each method's energy the zero-point and thermal terms of a rigid rotor and harmonic oscillator, with Grimme's free-rotor entropy for soft modes, at 1 mol/L. Each state is the lowest arrangement that was found for it, with no symmetry number or entropy of conformers, so values are for one bond. Changes of conformer and of hydrogen bonds, the moves of protons away from an intermediate's centre or within the reactants' and products' complexes, and a metal's uptake of water are all taken to be fast.", "barriers_and_rates": "The barrier is the largest rise in free energy along the path, from the separate reactants, their complex, or any intermediate that is reached before that rise's top. B3LYP-D4, with estimated thermal terms, judges which minima off the path are so reached. But where such a minimum seemed deep enough to raise the barrier, and its way in lay within about 30 kJ/mol of that top, ωB97M-V at 25 °C settles it for all methods. Every method's barrier is along the path that is lowest by ωB97M-V, which needn't be its own lowest. Rates are Eyring's, with no tunnelling or recrossing. The continuum is that of pure water at 25 °C at every temperature, which is a rough stand-in for a hot or concentrated bath, and its own entropy is counted in the energy. Bringing molecules together costs a gas's entropy here, so a barrier from the separate reactants probably grows too fast with temperature, by roughly 15 kJ/mol in 100 K, and these rates give no reliable activation energy."}, "known_errors": "These calculations missed their check against measurements, in every method. On 31 measured rates of molecules in water, ωB97M-V's barriers are 13 kJ/mol (17%) off on average, which is over a hundredfold in rate. It orders 49 of 53 clearly different pairs of molecules' rates rightly, but its differences are about as far off as the measured ones are large. Against 19 etch rates of Si, Ge and their compounds, each taken as one site's barrier, it's 27 kJ/mol (30%) off, and orders only 16 of 21 clear pairs rightly, so it doesn't predict selectivities. Its 22 activation energies are 30 kJ/mol (51%) too low on average. No molecule tested an oxidation, fluoride's attack on Si, or any bond of Si or Ge but Si–O, and nothing tested HfO₂, ZrO₂, a low-k film or any III–V compound but AlN. For metals, ωB97M-V's barriers are 15 kJ/mol (29%) too low on average for eight exchanges on dissolved Al and Ga. Against nine etch rates of metals' oxides they are 44 (54%) too low, and order only 8 of 14 clear pairs rightly. Water's own path also runs in such a bath, so a barrier above water's doesn't mean that this etchant slows the step. In our own tests, three new searches in place of the one, with an earlier and less thorough way of following them up, moved 102 barriers by 4 kJ/mol (6%) on average, 13 of them by over 10, and by at most 26. Converging and vibrating the structures again in a triple-zeta basis on every atom moved 21 smaller cases' barriers by 1.2 kJ/mol (1.4%) on average, and by at most 4. The forces leave out the grid's response. Adding it, on a finer grid, moved 34 structures' free energies by 0.3 kJ/mol on average (0.4% of a typical barrier), and by at most 3.", "separate_reactants": {"about": "The zero of every level is the cluster alone at 1 mol/L, and the etchant together with its waters at 1 mol/L, each in the continuum. Its metal has taken up no more water there, so the other levels include any that it then binds.", "cluster": {"centre": "In2", "centre's_charge": 1.33, "centre's_neighbours": [{"atoms": "In2–As5", "group": "AsH₂, which leaves", "length_ang": 2.59, "bond_order": 0.94, "charge": -0.16}, {"atoms": "In2–O1", "group": "OH", "length_ang": 2.078, "bond_order": 0.55, "charge": -1.02, "hydrogen_bonds_accepted": 0, "angle_from_the_leaving_atom": 128}, {"atoms": "In2–O3", "group": "OH₂", "length_ang": 2.346, "bond_order": 0.23, "charge": -0.73, "hydrogen_bonds_accepted": 0, "angle_from_the_leaving_atom": 106}, {"atoms": "In2–O4", "group": "OH", "length_ang": 2.08, "bond_order": 0.55, "charge": -1.02, "hydrogen_bonds_accepted": 0, "angle_from_the_leaving_atom": 128}], "highest_filled_eV": -8.872, "lowest_empty_eV": 0.272}, "etchant_with_its_waters": {"molecules": "H₃O⁺ + 2 H₂O", "highest_filled_eV": -12.399}}, "mechanism": "hydrolysis, in which the metal's uptake of water isn't counted as a step of its own", "lowest_path_found": [{"point": "the reactants' complex", "molecules": "AsInH₉O₄⁺ + 2 H₂O", "free_energy_at_25_C_kJ_per_mol": {"ωB97M-V": -52.3, "PBE0-D3(BJ)": -50.2, "r²SCAN-D4": -52.9, "LC-ωPBE-D3(BJ)": -46.1, "ωB97M-V in C-PCM": -66.7}, "energy_without_thermal_terms_by_ωB97M-V_kJ_per_mol": -118.1, "centre": "In2", "centre's_charge": 1.32, "centre's_neighbours": [{"atoms": "In2–As5", "group": "AsH₂, which leaves", "length_ang": 2.58, "bond_order": 0.99, "charge": -0.12}, {"atoms": "In2–O1", "group": "OH₂", "length_ang": 2.265, "bond_order": 0.29, "charge": -0.73, "hydrogen_bonds_accepted": 0, "angle_from_the_leaving_atom": 115}, {"atoms": "In2–O3", "group": "OH", "length_ang": 2.076, "bond_order": 0.53, "charge": -0.93, "hydrogen_bonds_accepted": 1, "angle_from_the_leaving_atom": 145}, {"atoms": "In2–O4", "group": "OH₂", "length_ang": 2.418, "bond_order": 0.21, "charge": -0.73, "hydrogen_bonds_accepted": 0, "angle_from_the_leaving_atom": 97}, {"atoms": "In2–O6", "group": "OH₂", "length_ang": 2.356, "bond_order": 0.24, "charge": -0.74, "hydrogen_bonds_accepted": 0, "angle_from_the_leaving_atom": 100}]}, {"point": "saddle 1", "what": "Between the two ends of its descents, H16 moves from O6 to O4, H18 moves from O4 to O7 and H19 moves from O7 to As5.", "unstable_mode_per_cm": "1010i", "that_mode_mostly_changes": ["O7–H19", "As5–H19"], "free_energy_at_25_C_kJ_per_mol": {"ωB97M-V": 52.2, "PBE0-D3(BJ)": 36.3, "r²SCAN-D4": 38.0, "LC-ωPBE-D3(BJ)": 35.8, "ωB97M-V in C-PCM": 57.6}, "energy_without_thermal_terms_by_ωB97M-V_kJ_per_mol": -0.8, "centre": "In2", "centre's_charge": 1.44, "centre's_neighbours": [{"atoms": "In2–As5", "group": "AsH₃, which leaves", "length_ang": 2.578, "bond_order": 0.8, "charge": 0.11}, {"atoms": "In2–O1", "group": "OH₂", "length_ang": 2.246, "bond_order": 0.29, "charge": -0.75, "hydrogen_bonds_accepted": 0, "angle_from_the_leaving_atom": 102}, {"atoms": "In2–O3", "group": "OH", "length_ang": 2.052, "bond_order": 0.62, "charge": -0.98, "hydrogen_bonds_accepted": 0, "angle_from_the_leaving_atom": 133}, {"atoms": "In2–O6", "group": "OH", "length_ang": 2.088, "bond_order": 0.52, "charge": -0.94, "hydrogen_bonds_accepted": 1, "angle_from_the_leaving_atom": 108}], "other_changing_bonds": [{"atoms": "As5–H19", "length_ang": 1.69, "bond_order": 0.63}, {"atoms": "O7–H19", "length_ang": 1.348, "bond_order": 0.3}]}, {"point": "intermediate 1", "what": "an intermediate with the bond whole, and no new group other than water on the metal", "molecules": "AsInH₉O₄⁺ + 2 H₂O", "free_energy_at_25_C_kJ_per_mol": {"ωB97M-V": -3.7, "PBE0-D3(BJ)": 0.5, "r²SCAN-D4": -3.4, "LC-ωPBE-D3(BJ)": -15.9, "ωB97M-V in C-PCM": 6.5}, "energy_without_thermal_terms_by_ωB97M-V_kJ_per_mol": -63.4, "centre": "In2", "centre's_charge": 1.49, "centre's_neighbours": [{"atoms": "In2–As5", "group": "AsH₃, which leaves", "length_ang": 2.639, "bond_order": 0.62, "charge": 0.34}, {"atoms": "In2–O1", "group": "OH₂", "length_ang": 2.32, "bond_order": 0.26, "charge": -0.74, "hydrogen_bonds_accepted": 0, "angle_from_the_leaving_atom": 92}, {"atoms": "In2–O3", "group": "OH", "length_ang": 2.071, "bond_order": 0.55, "charge": -0.94, "hydrogen_bonds_accepted": 1, "angle_from_the_leaving_atom": 123}, {"atoms": "In2–O4", "group": "OH₂", "length_ang": 2.323, "bond_order": 0.26, "charge": -0.74, "hydrogen_bonds_accepted": 0, "angle_from_the_leaving_atom": 90}, {"atoms": "In2–O6", "group": "OH", "length_ang": 2.072, "bond_order": 0.54, "charge": -0.94, "hydrogen_bonds_accepted": 1, "angle_from_the_leaving_atom": 119}]}, {"point": "saddle 2", "what": "Between the two ends of its descents, In2–As5 breaks.", "unstable_mode_per_cm": "46i", "that_mode_mostly_changes": ["In2–As5"], "free_energy_at_25_C_kJ_per_mol": {"ωB97M-V": 8.5, "PBE0-D3(BJ)": 26.4, "r²SCAN-D4": 15.0, "LC-ωPBE-D3(BJ)": 8.8, "ωB97M-V in C-PCM": 10.1}, "energy_without_thermal_terms_by_ωB97M-V_kJ_per_mol": -41.4, "centre": "In2", "centre's_charge": 1.59, "centre's_neighbours": [{"atoms": "In2–As5", "group": "AsH₃, which leaves", "length_ang": 3.564, "bond_order": 0.14, "charge": 0.16}, {"atoms": "In2–O1", "group": "OH", "length_ang": 2.037, "bond_order": 0.61, "charge": -0.98, "hydrogen_bonds_accepted": 0, "angle_from_the_leaving_atom": 77}, {"atoms": "In2–O3", "group": "OH", "length_ang": 2.037, "bond_order": 0.61, "charge": -0.98, "hydrogen_bonds_accepted": 0, "angle_from_the_leaving_atom": 76}, {"atoms": "In2–O4", "group": "OH₂", "length_ang": 2.321, "bond_order": 0.24, "charge": -0.72, "hydrogen_bonds_accepted": 0, "angle_from_the_leaving_atom": 72}, {"atoms": "In2–O6", "group": "OH₂", "length_ang": 2.292, "bond_order": 0.27, "charge": -0.73, "hydrogen_bonds_accepted": 0, "angle_from_the_leaving_atom": 123}, {"atoms": "In2–O8", "group": "OH₂", "length_ang": 2.227, "bond_order": 0.31, "charge": -0.73, "hydrogen_bonds_accepted": 0, "angle_from_the_leaving_atom": 152}], "other_imaginary_modes_counted_as_real_per_cm": ["55i"]}, {"point": "the products' complex", "molecules": "InH₁₀O₆⁺ + AsH₃", "free_energy_at_25_C_kJ_per_mol": {"ωB97M-V": -7.9, "PBE0-D3(BJ)": 14.7, "r²SCAN-D4": -1.6, "LC-ωPBE-D3(BJ)": -6.9, "ωB97M-V in C-PCM": -5.4}, "energy_without_thermal_terms_by_ωB97M-V_kJ_per_mol": -52.6, "centre": "In2", "centre's_charge": 1.6, "centre's_neighbours": [{"atoms": "In2–As5", "group": "AsH₃, which leaves", "length_ang": 4.458, "bond_order": 0, "charge": 0.13}, {"atoms": "In2–O1", "group": "OH", "length_ang": 2.053, "bond_order": 0.58, "charge": -1.0, "hydrogen_bonds_accepted": 0}, {"atoms": "In2–O3", "group": "OH", "length_ang": 2.053, "bond_order": 0.58, "charge": -1.0, "hydrogen_bonds_accepted": 0}, {"atoms": "In2–O4", "group": "OH₂", "length_ang": 2.305, "bond_order": 0.26, "charge": -0.72, "hydrogen_bonds_accepted": 0}, {"atoms": "In2–O6", "group": "OH₂", "length_ang": 2.309, "bond_order": 0.25, "charge": -0.71, "hydrogen_bonds_accepted": 0}, {"atoms": "In2–O7", "group": "OH₂", "length_ang": 2.313, "bond_order": 0.25, "charge": -0.72, "hydrogen_bonds_accepted": 0}, {"atoms": "In2–O8", "group": "OH₂", "length_ang": 2.317, "bond_order": 0.25, "charge": -0.72, "hydrogen_bonds_accepted": 0}]}], "barrier": {"at_25_C_kJ_per_mol": {"ωB97M-V": 104.5, "PBE0-D3(BJ)": 86.5, "r²SCAN-D4": 90.9, "LC-ωPBE-D3(BJ)": 81.9, "ωB97M-V in C-PCM": 124.3}, "range_over_the_methods_kJ_per_mol": 42.4, "that_range_as_percent_of_ωB97M-V's_barrier": 41, "by_ωB97M-V_it_runs": "from the reactants' complex to saddle 1", "its_parts_by_ωB97M-V_kJ_per_mol": {"energy_in_a_vacuum": 155.2, "the_continuum": -38.0, "zero_point_energy": -15.5, "thermal_enthalpy": -3.5, "minus_T_times_entropy": 6.3}, "the_same_rise_by_the_structures'_B3LYP-D4_kJ_per_mol": 92.5}, "rates": [{"celsius": 25, "barrier_by_ωB97M-V_kJ_per_mol": 104.5, "log10_of_the_rate_per_second_with_1_mol_per_L_of_etchant": {"ωB97M-V": -5.5, "PBE0-D3(BJ)": -2.4, "r²SCAN-D4": -3.1, "LC-ωPBE-D3(BJ)": -1.6, "ωB97M-V in C-PCM": -9.0}}, {"celsius": 80, "barrier_by_ωB97M-V_kJ_per_mol": 105.6, "log10_of_the_rate_per_second_with_1_mol_per_L_of_etchant": {"ωB97M-V": -2.8, "PBE0-D3(BJ)": -0.1, "r²SCAN-D4": -0.7, "LC-ωPBE-D3(BJ)": 0.6, "ωB97M-V in C-PCM": -5.7}}, {"celsius": 160, "barrier_by_ωB97M-V_kJ_per_mol": 107.3, "log10_of_the_rate_per_second_with_1_mol_per_L_of_etchant": {"ωB97M-V": 0.0, "PBE0-D3(BJ)": 2.2, "r²SCAN-D4": 1.6, "LC-ωPBE-D3(BJ)": 2.7, "ωB97M-V in C-PCM": -2.4}}], "net_reaction": {"about": "That bond's reaction with the neutral reagent, between separate molecules in the continuum with no explicit water, each at 1 mol/L but for water, which is pure. Against eight measured equilibria, ωB97M-V's net reactions are 28 kJ/mol (109%) too favourable for the four in which HF replaces a borate's OH, and 6 (47%) off on average for the rest.", "smiles": "O + [OH][In]([OH])(<-[OH2])[AsH2] >> [AsH3] + [OH][In]([OH])([OH])<-[OH2]", "free_energy_at_25_C_kJ_per_mol": {"ωB97M-V": 39.3, "PBE0-D3(BJ)": 50.1, "r²SCAN-D4": 41.3, "LC-ωPBE-D3(BJ)": 35.0, "CCSD(T)": 39.5, "ωB97M-V in C-PCM": 41.1}, "energy_without_thermal_terms_by_ωB97M-V_kJ_per_mol": 62.0}, "starts_in_the_search": 10187, "series": ["In(OH)₂(H₂O) bound to an element of group V, in which what changes is the group that leaves", "M(OH)₂(H₂O)–AsH₂, in which what changes is the element M", "In(OH)₂(H₂O)–AsH₂ with each etchant"], "structures_ang": {"the separate cluster": ["O -0.539 2.284 -0.703", "In -0.107 0.570 0.389", "O -0.529 -0.839 -1.438", "O -1.982 0.349 1.265", "As 2.180 -0.184 1.342", "H 0.273 2.638 -1.095", "H -0.407 -1.780 -1.226", "H -1.444 -0.767 -1.762", "H -1.946 -0.334 1.951", "H 2.767 -0.292 -0.064", "H 1.734 -1.646 1.341"], "the reactants' complex": ["O 0.087 1.763 -0.167", "In 0.277 -0.074 1.145", "O -0.972 -1.389 0.134", "O -1.687 0.980 2.082", "As 1.805 0.210 3.204", "O 1.874 -0.669 -0.482", "O 0.685 0.672 -2.524", "O -1.340 -1.060 -2.468", "H -0.793 2.173 -0.133", "H -1.820 -1.457 0.598", "H -1.845 0.691 2.997", "H -2.506 0.765 1.604", "H 0.717 -0.304 4.144", "H 2.394 -1.186 3.010", "H -1.175 -1.915 -2.892", "H 1.646 -0.229 -1.339", "H 0.937 1.045 -3.381", "H -0.070 0.038 -2.679", "H 2.761 -0.351 -0.249", "H -1.228 -1.225 -1.483", "H 0.255 1.524 -1.120"], "saddle 1": ["O 0.293 -1.326 1.978", "In -0.840 -1.605 0.059", "O -1.395 -3.569 0.270", "O 1.697 0.900 -1.037", "As -2.175 0.595 -0.101", "O 0.738 -1.517 -1.305", "O -0.284 2.620 -1.312", "O 1.657 0.904 1.698", "H 0.839 -0.478 1.932", "H -2.254 -3.620 0.718", "H -0.513 2.754 -2.248", "H 2.530 1.012 -1.518", "H -2.696 0.881 1.279", "H -3.446 0.292 -0.842", "H 1.155 1.681 1.990", "H 1.392 -0.055 -1.194", "H 1.371 -2.236 -1.159", "H 0.518 2.010 -1.301", "H -1.228 1.817 -0.785", "H 1.724 0.989 0.714", "H 0.916 -2.048 2.165"], "intermediate 1": ["O -0.359 -2.109 0.917", "In -0.010 -0.028 -0.049", "O -2.018 -0.023 -0.553", "O 0.283 2.032 -1.082", "As 0.903 0.963 2.221", "O 1.329 -0.838 -1.407", "O 2.478 1.317 -2.435", "O -3.026 -1.957 0.949", "H 0.037 -2.179 1.801", "H -2.368 0.881 -0.563", "H 1.077 1.943 -1.682", "H -0.465 2.258 -1.658", "H 1.286 -0.057 3.248", "H -0.055 1.850 2.956", "H -3.489 -2.604 0.396", "H 2.179 0.411 -2.133", "H 1.826 -1.566 -1.003", "H 2.429 1.299 -3.403", "H 2.130 1.811 2.093", "H -2.820 -1.185 0.347", "H -1.345 -2.219 1.041"], "saddle 2": ["O -0.325 0.001 2.038", "In 0.005 -0.041 0.028", "O 1.335 -0.425 -1.467", "O -1.244 -1.959 -0.362", "As 1.862 -2.842 1.214", "O 0.763 2.117 0.165", "O -1.271 3.493 -1.026", "O -1.819 0.862 -0.876", "H -0.441 -0.910 2.350", "H 1.627 -1.346 -1.384", "H -2.101 -1.965 0.098", "H -0.751 -2.719 -0.003", "H 2.751 -3.925 0.617", "H 1.601 -3.617 2.499", "H -2.082 0.465 -1.723", "H 0.135 2.756 -0.256", "H 1.613 2.240 -0.288", "H -1.809 4.118 -0.513", "H -1.744 1.842 -1.027", "H 3.030 -2.062 1.801", "H -1.133 3.915 -1.890"], "the products' complex": ["O -0.317 -1.527 -0.777", "In -0.820 0.417 -0.352", "O -1.310 2.388 -0.056", "O -0.039 0.208 1.806", "As 2.907 -1.426 1.255", "O 1.258 1.154 -1.036", "O -1.577 0.515 -2.536", "O -2.935 -0.254 0.315", "H 0.350 -1.827 -0.141", "H -2.273 2.487 -0.046", "H -2.360 1.078 -2.662", "H 0.120 1.065 2.238", "H 2.960 -2.873 0.790", "H 4.156 -1.533 2.117", "H -3.242 0.154 1.142", "H 1.457 2.069 -0.775", "H 1.986 0.617 -0.676", "H 0.830 -0.256 1.811", "H -2.997 -1.214 0.461", "H 3.655 -0.894 0.040", "H -1.811 -0.348 -2.916"]}, "run_times": ["search by a learned potential (OrbMol-v2) plus a model of solvation, 6 runs (10 to 21 atoms): 83 to 1,379 s each on 16 vCPUs (AMD EPYC).", "convergence of saddles, with the descents to their ends, by B3LYP-D4 in C-PCM water, in PySCF, 3 runs (21 atoms): 448 to 731 s each on 8 vCPUs (AMD EPYC, Intel Xeon).", "relaxation of the lowest candidates by B3LYP-D4 in C-PCM water, in PySCF, 6 runs (21 atoms): 167 to 648 s each on 8 vCPUs (AMD EPYC, Intel Xeon).", "vibrations by B3LYP-D4 in C-PCM water, in PySCF, 7 runs (21 atoms): 403 to 682 s each on 16 vCPUs (AMD EPYC, Intel Xeon).", "def2-TZVPD single points in PySCF, in four functionals in SMD water, and in ωB97M-V also in C-PCM and a vacuum, 13 runs (3 to 21 atoms): 18 to 641 s each on 4 vCPUs (AMD EPYC, Intel Xeon).", "relaxation of the lowest candidates by B3LYP-D4 in C-PCM water, in PySCF, 5 runs (3 to 11 atoms): 17 to 184 s each on 4 vCPUs (AMD EPYC, Intel Xeon).", "vibrations by B3LYP-D4 in C-PCM water, in PySCF, 5 runs (3 to 11 atoms): 7 to 252 s each on 4 vCPUs (AMD EPYC).", "search by a learned potential (OrbMol-v2) plus a model of solvation, 3 runs (3 to 10 atoms): 10 to 211 s each on 4 vCPUs (AMD EPYC)."]}